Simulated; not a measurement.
{"formula": "Fe5O7F3", "space_group": "Pmn2_1", "property": "orbital make-up of the electronic states", "method": {"name": "r²SCAN+U (U = 2.5 eV on Fe), with Löwdin's projections of the states", "program": "our DFT code", "known_error": "In our tests on eleven compounds of Cr to Ni, VASP's U, which acts on other orbitals than our DFT code's, gave the d states 1 to 9 points more of the valence edge, in one made the lowest empty state another band's, and moved the d states' centre up by up to 0.4 eV and the anion's p down by up to 0.6 in the five where those were compared, while another choice of orbitals often changes a share by 10 to 60% of itself."}, "notes": ["Our DFT code projects the states on free atoms' orbitals, made orthogonal by Löwdin's method, and our own script averages over energy, so counts and shares are approximate.", "A shell's centre is the mean energy of the middle 80% of its filled states, over all its element's atoms, and its marks are the means around their 10% and 90% points. Its count includes its share of the bonds, so a formally empty shell has one too.", "What a shell has below the lowest energy that is counted, as in the 2s bands of N, O and F, is left out, so its count can be short.", "Energies are from the valence-band top, and states are counted down to −12 eV. A shell may have gaps between its marks, so its centre is a mean and needn't be a level. Weight in a distant band can pull a mark far out, and the centre too.", "The U lowers the filled states of the shell that it acts on and raises the empty ones, so these figures depend on its size.", "The shares of the highest filled and the lowest empty state are means over any states that are degenerate with them. Those within 0.3 eV can differ, since a flatter band nearby can outweigh that state.", "The rest of the states lies in shells that aren't named, such as most elements' outer s, or in no orbital, as between the atoms. Most metals' empty p shells aren't projected on, so their neighbours' counts and shares take in part of that weight.", "The remaining notes are on the crystal's structure and ground state.", "In our tests on oxides, the gap in r²SCAN with a U missed measured ones by 0.5 eV on average, and was about as often too wide as too narrow.", "r²SCAN+U can choose the wrong magnetic order, or give one to a crystal that really has none."], "caution": "The crystal's structure or ground state is in some doubt; see the notes after the results.", "values": {"filled_shells": {"Fe 3d": {"electrons_per_atom": 5.6, "centre_eV": -5.69, "lower_mark_eV": -7.3, "upper_mark_eV": -1.8}, "O 2p": {"electrons_per_atom": 5.0, "centre_eV": -2.76, "lower_mark_eV": -6.1, "upper_mark_eV": -0.7}, "F 2p": {"electrons_per_atom": 5.7, "centre_eV": -4.46, "lower_mark_eV": -6.7, "upper_mark_eV": -2.4}}, "shares_within_0.3_eV_of_the_valence_band_top_percent": {"O 2p": 68, "Fe 3d": 23, "F 2p": 6, "the rest": 3}, "shares_within_0.3_eV_of_the_conduction_band_bottom_percent": {"O 2p": 63, "Fe 3d": 29, "F 2p": 4, "the rest": 4}, "shares_of_the_highest_filled_state_percent": {"O 2p": 64, "Fe 3d": 27, "F 2p": 8, "the rest": 2}, "shares_of_the_lowest_empty_state_percent": {"O 2p": 66, "Fe 3d": 27, "F 2p": 3, "the rest": 4}}, "structure": {"cell": {"a": 14.863, "b": 4.623, "c": 4.625}, "sites": [["Fe", "2a", 0, 0.2195, 0], ["Fe", "4b", 0.1007, 0.7525, 0.4654], ["Fe", "4b", 0.1933, 0.2119, 0.9978], ["O", "2a", 0, 0.9212, 0.2936], ["O", "4b", 0.0954, 0.0429, 0.7945], ["O", "4b", 0.0977, 0.4225, 0.1805], ["O", "4b", 0.204, 0.9337, 0.3042], ["F", "2a", 0, 0.539, 0.6844], ["F", "4b", 0.2012, 0.5483, 0.6946]], "relaxed_in": "r²SCAN+U (U = 2.5 eV on Fe)", "starting_structure": "a calculated one from the Materials Project"}, "ground_state": {"method": "r²SCAN+U", "program": "our DFT code", "energy_above_hull_meV_per_atom": 101, "magnetic_order": "antiferromagnetic"}, "notes_on_the_results": {"notes": ["The remaining notes are on the crystal's structure and ground state.", "In its magnetic order, a distortion strains the crystal by up to 0.6% and shifts atoms by up to 0.05 Å, which is averaged out in the structure that is given.", "The electrons with a U may settle in several states, and this is the lowest that a search found in this cell."]}, "run_times": {"this_property": ["Our DFT code, r²SCAN+U single point with density of states (30 atoms, 147 k-points, 576-point k-mesh for the density of states, spin-polarised): 8.3 min on 16 vCPUs (AMD EPYC)."]}}